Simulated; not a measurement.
{"formula": "RbU3O9", "space_group": "Cmmm", "property": "relaxed structure and formation energy", "method": {"name": "r²SCAN+U (U = 1 eV on uranium)", "program": "dft", "known_error": "On oxides and halides of Ce and uranium in our tests, it missed measured formation enthalpies by 0.04 eV per atom on average."}, "notes": ["A learned potential took the relaxation's first steps, and DFT finished it. No distortion of lower symmetry was looked for, except any that an order of spins or orbitals brings, so the crystal may be unstable against one.", "The values with spin–orbit coupling rest on a further run, with no atom moved and the spins started along c. All the others leave it out.", "The hull is built from a list of measured and predicted phases of these elements, in the same method. Most of those were relaxed by a learned potential and then loosely by DFT, which in a few left the potential's cell as it was.", "The energies of the metals with a U, and of O₂, F₂ and Cl₂, each have a shift that is fitted to measured formation enthalpies.", "A label such as U1 counts that element's sites, in the structure's order.", "The formation energy is relative to bcc Rb, uranium's fitted energy and O₂'s fitted energy.", "The moments on uranium are the spins alone, without the orbital moment, which opposes the spin and is usually as large or larger. The real moments on uranium, and their order, may be quite different, or they may vanish.", "Uranium has no stable isotope, so this crystal is radioactive.", "Its gap is called direct or indirect in the zone of the magnetic cell, which is twice as large as the crystal's primitive cell and folds its bands.", "The formation energy isn't corrected for spin–orbit coupling.", "In our tests on UO₂, CeO₂ and CeF₃, the gap in r²SCAN+U was about 1 to 3 eV too narrow (against the measured gaps in Chen and Kaltsoyannis, J. Phys. Chem. C 126, 11426, 2022; Lukens et al., Chemical Science, 2023; and Itoh et al., Journal of Luminescence, 2009).", "With spin–orbit coupling a gap in r²SCAN+U is usually too narrow, so it needn't be nearer the real one than the gap without.", "r²SCAN+U can choose the wrong magnetic order, or give one to a crystal that really has none.", "With a U, an order of the f orbitals can distort a crystal far more than it really does."], "caution": "Some of these results are doubtful; see the notes after them.", "structure": {"cell": {"a": 8.109, "b": 13.84, "c": 4.172}, "sites": [["Rb", "2a", 0, 0, 0], ["U", "2c", 0.5, 0, 0.5], ["U", "4f", 0.25, 0.25, 0.5], ["O", "2b", 0.5, 0, 0], ["O", "4e", 0.25, 0.25, 0], ["O", "4j", 0, 0.21, 0.5], ["O", "8q", 0.1978, 0.3936, 0.5]], "relaxed_in": "r²SCAN+U (U = 1 eV on uranium)", "before_relaxation": {"source": "a calculated one from the Alexandria database", "space_group": "P6/mmm", "cell": {"a": 8.081, "c": 4.19}, "sites": [["Rb", "1a", 0, 0, 0], ["U", "3g", 0.5, 0, 0.5], ["O", "3f", 0.5, 0, 0], ["O", "6m", 0.2066, 0.4132, 0.5]]}}, "values": {"formation_energy_eV_per_atom": -3.167, "energy_above_hull_meV_per_atom": 20, "band_gap_eV": 1.46, "gap_is_direct": true, "least_direct_gap_eV": 1.46, "density_g_per_cm3": 6.69, "volume_Å3_per_atom": 18.01, "magnetic_order": "antiferromagnetic", "kind_of_order_is_decided_in_this_method": true, "net_moment_μB_per_formula_unit": 0.0, "band_gap_with_spin_orbit_eV": 1.03, "dimensions_of_bonding": 3, "is_polar": false, "nearest_neighbours_Å": {"U–O": 2.03, "Rb–O": 3.54}, "neighbours": {"Rb": "18 O (12 at 3.54 to 3.58 and 6 at 4.01 to 4.05 Å)", "U1": "6 O (2 at 2.09 and 4 at 2.18 Å) [UO₆ octahedron, angles 85 to 95°]", "U2": "6 O (2 at 2.03, 2 at 2.09 and 2 at 2.10 Å) [UO₆ octahedron, angles 87 to 93°]", "O1": "2 U at 2.09 Å (180° apart)", "O2": "2 U at 2.09 Å (180° apart) and 2 Rb at 4.01 Å", "O3 and O4": "2 U at 2.03 to 2.18 Å (145 to 149° apart) and 2 Rb at 3.54 to 3.58 Å"}, "lowest_mixture_of_other_formulas": [{"formula": "U3O8", "space_group": "Cmcm", "share_of_atoms": 0.423, "formation_energy_eV_per_atom": -3.374}, {"formula": "Rb2U2O7", "space_group": "Imma", "share_of_atoms": 0.423, "formation_energy_eV_per_atom": -3.013, "structure_is_by_analogy": true}, {"formula": "UO3", "space_group": "I4/mmm", "share_of_atoms": 0.154, "formation_energy_eV_per_atom": -3.15, "structure_is_from": "our own calculations"}], "energy_above_that_mixture_meV_per_atom": 20}, "notes_on_the_results": {"notes": ["The crystal's relaxation began in space group P6/mmm with 13 atoms in the primitive cell, and didn't keep that symmetry.", "Through its 6 O, each U shares corners with 6 U (U–O–U 145 to 180°). That count leaves out Rb.", "The Rb₂U₂O₇ in the mixture lies 8 meV per atom below a measured form, which is in space group P2_1/c (COD 1529012).", "No other structure of this formula was found to lie lower.", "Occupations of the f shells' natural orbitals, out of 1 for each spin, with U = 1 eV on uranium: U2, 0.32, 0.26 × 2, 0.14 × 2, 0.13, 0.00 in both spins; U1, majority 0.99, 0.27, 0.20, 0.19, 0.08 × 2, 0.07 and minority 0.19, 0.16, 0.15, 0.08 × 2, 0.06, 0.00. These 5f orbitals are found without spin–orbit coupling, which would mix them, so the real states are combinations of them.", "The electrons with a U may settle in several states, and this is the lowest that a search found in this cell. The orbitals with a U have less symmetry than the starting structure, and the atoms were free to follow."]}, "run_times": {"relaxation_and_ground_state": ["The learned potential PET-OMat, first guess at the structure, which DFT may not use (13 atoms): 12 s on 4 vCPUs (AMD EPYC).", "r²SCAN+U single point, 13 runs: from 14 s (13 atoms, 32 k-points, light settings) to 81 s (13 atoms, 54 k-points, spin-polarised) on 4 vCPUs, summing to 8.7 min.", "r²SCAN+U single point, 5 runs (spin-polarised): from 21 s (13 atoms, 180 k-points) to 32 s (26 atoms, 90 k-points) on 16 vCPUs, summing to 2.1 min.", "r²SCAN+U search for the lowest filling of the orbitals, 3 runs (spin-polarised, light settings): from 58 s (26 atoms, 8 k-points) to 4.3 min (13 atoms, 12 k-points) on 4 vCPUs (Intel Xeon), summing to 9.1 min.", "r²SCAN+U relaxation, 3 runs (13 atoms, spin-polarised): from 50 s (112 k-points, 5 steps) to 2.9 min (105 k-points, 15 steps) on 16 vCPUs (AMD EPYC), summing to 5.2 min.", "r²SCAN+U single point with band energies, 3 runs (26 atoms, spin-polarised): from 38 s (16 k-points, bands at 12 k-points) to 81 s (90 k-points, bands at 61 k-points) on 16 vCPUs, summing to 3.2 min.", "r²SCAN+U+SOC single point with band energies, 2 runs (26 atoms, 16 k-points): 3.4 min (bands at 12 k-points) and 16 min (with a search for the band edges over many further k-points) on 16 vCPUs (AMD EPYC).", "Together these used 9.1 vCPU-hours."]}}